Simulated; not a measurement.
{"formula": "SiAsTe3", "space_group": "R-3", "property": "band gap's change with temperature", "method": {"name": "the non-adiabatic theory of Allen, Heine and Cardona, with r²SCAN's electrons and harmonic phonons from displaced atoms in a supercell", "program": "VASP 6.6.1, with our DFT code for the Born charges and the electronic permittivity; UPET 0.3.1 for the learned potentials; phonopy 4.13.0 to test the phonons; and our own scripts for the force constants, the longest polar waves and Fröhlich's estimate", "known_error": "In our tests on tetrahedral group IV, III–V and II–VI semiconductors, 12 slopes near 300 K were typically 12% off measurement, mostly too gentle, and 15 zero-point shifts 40% off (most against the values in Miglio et al., arXiv:2011.12765), mostly too large in size, but other crystals may err far more: in LiH the method missed nearly all of the gap's measured fall from 0 to 300 K."}, "notes": ["Any expansion would have been doubtful here, as the learned potential that gives it has no dispersion, which layers, chains and molecules need.", "The phonons were calculated in one supercell, of 80 atoms and with one wave vector for its electrons, and interpolated to a mesh of 12×12×12, with a correction for longer polar waves.", "With Te, spin–orbit coupling can change an edge and its shift.", "Each shift, and each change of the cell, is from the static crystal, whose atoms are at rest. A band edge's shift is positive upward in energy. The edges' wave vectors are the ground state's, and a real or warm crystal may order its valleys otherwise. Excitons, spin–orbit coupling and the phonons' anharmonicity are left out.", "The vibrations are calculated without rVV10, in the cell that was relaxed with it.", "In our tests on layered HfS₂ and MoSe₂, the gap's fall from 0 to 300 K at a fixed lattice was a fifth and a half of the measured one (PMC9502516 and PMC8978178), and the expansion made both misses larger.", "Fröhlich's binding, αħω, is what the field of the polar phonons alone would give a carrier at its band edge, and is only for comparison. Its mass is the square of the mean of √m over directions and over the edge's bands, a polar phonon's energy from the edge.", "A band edge's k is in the reciprocal vectors of the cell that is given.", "The remaining notes are on the crystal's structure and ground state.", "Without spin–orbit coupling, a narrow gap in r²SCAN+rVV10 of a compound of Sb, Te, Hg or Tl can be too wide as well as too narrow.", "With spin–orbit coupling a gap in r²SCAN+rVV10 is usually too narrow, so it needn't be nearer the real one than the gap without."], "caution": "Some of these results are doubtful; see the notes after them.", "values": {"slope_at_300_K_meV_per_K": null, "zero_point_shift_meV": null, "shift_at_300_K_meV": null}, "structure": {"cell": {"a": 6.964, "c": 21.235}, "sites": [["Si", "6c", 0, 0, 0.0537], ["As", "6c", 0, 0, 0.3317], ["Te", "18f", 0.0026, 0.3488, 0.9127]], "relaxed_in": "r²SCAN+rVV10", "starting_structure": "a guess, made by putting other elements into another crystal's structure, and relaxing or resizing it with learned potentials"}, "ground_state": {"method": "r²SCAN+rVV10", "program": "our DFT code", "energy_above_hull_meV_per_atom": 2, "band_gap_eV": 0.78, "band_gap_with_spin_orbit_eV": 0.67, "magnetic_order": "none"}, "notes_on_the_results": {"notes": ["No value is given.", "In r²SCAN a phonon branch is imaginary or nearly so between the wave vectors that were calculated.", "Either the crystal is close to a distortion or the interpolation fails, and harmonic averages can't be trusted.", "The run's numbers follow all the same, and may be far off.", "At a fixed lattice, zero-point motion moves the valence edge (at a point near k = (0.18, −0.06, 1.3)) by +14 meV and the conduction edge (at the zone-boundary point k = (0, 0, 1.5)) by −30, and so the gap by −44.", "At 300 K these are +15, −94 and −110 meV.", "For comparison, the long-range field of polar phonons alone would bind a hole by 12 meV (α = 0.71, with ⟨√m⟩² = 0.63 electron masses), and an electron by 6 meV (α = 0.32, with ⟨√m⟩² = 0.14 electron masses).", "That is Fröhlich's αħω, with ε∞ = 18.1, ε₀ = 45.6 and a mean polar phonon of 17 meV.", "The phonons' mean energy is 18 meV.", "The atoms' root mean square displacements along one axis at 0 and 300 K are, in pm: Si 5.2 and 11.9; As 5.1 and 14.1; Te 4.2 and 12.1.", "The thermal expansion is left out, since in the learned potential PET-OMAD, which relaxes the structure in place of DFT, some modes change so steeply with strain that the approximation fails by 300 K, as it does near a soft mode or in a very anharmonic crystal.", "Taken at face value it gives a mean linear coefficient of 94.7 × 10⁻⁶/K.", "Without the expansion there are no totals.", "At a fixed lattice, the gap changes by −0.282 meV/K near 300 K.", "None of these shifts is settled.", "Halving that mesh moves the shifts at 0 and 300 K by 9 and 1 meV, and the slope by 0.04 meV/K.", "Another valley lies close to the conduction edge, and may shift differently.", "The valence edge's shift was taken 0.07 Å⁻¹ from it, at the nearest point that the sums' meshes hold, which makes it less sure.", "Some phonons come out imaginary or next to zero from the interpolation, and the imaginary ones are left out.", "A second run, in a wider supercell, could outlast the 20 hours that a run is given here.", "In VASP's runs for the vibrations, the gap between the wave vectors of the ground state's edges is 0.78 eV before any shift.", "The modes that slide and bend the layers are therefore rough, and so is the slope, which they feed."]}, "run_times": {"this_property": ["Our DFT code, r²SCAN single point (10 atoms, 98 k-points): 10 s on 4 vCPUs (AMD EPYC).", "Our DFT code, r²SCAN DFPT permittivity and Born charges with their ground state (10 atoms, 98 k-points, further k-points of its own for the field's response): 83 s on 16 vCPUs (AMD EPYC).", "The learned potential PET-OMAD, relaxation, and quasi-harmonic phonons in supercells (10-atom unit cell): 46 s on 4 vCPUs (Intel Xeon).", "Our DFT code, r²SCAN+rVV10 single point with band energies, 3 runs (10 atoms, 98 k-points): from 13 s (bands at 9 k-points) to 22 s (bands at 19 k-points) on 4 vCPUs (AMD EPYC), summing to 51 s."]}}